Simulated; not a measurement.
{"series": "AlN with 2 X on cation sites and 2 La on cation sites, in a cell of 48 formula units, stress-free", "what_changes": "the element X", "about": "These values are gathered from the members' own records, and the series may have further members that aren't given here. A pair of members is compared in the methods that have both. The methods disagree on it if two put it in opposite orders, each by more than any stated margin, and it's otherwise too close to tell if one is within that margin. Signs are counted likewise. A percentage is null where the mean size is within the margin. Agreement between methods doesn't show that they're right.", "quantities": [{"quantity": "the rock salt phase's energy over the wurtzite phase's, in meV per formula unit", "methods_and_checks": ["DFT, from structures that the learned potential PET-MAD proposed. Each semilocal functional has its own relaxations, and any other method is a single point on those of r²SCAN+rVV10. Rock salt's cations are always quasi-random. The nearest checks against measurements follow, for r²SCAN+rVV10. The dopant's share past which rock salt is lower than wurtzite, against where it first appears in films: 33% off on 4 values (mark 25%). This missed our marks. It's 49% against 35 to 40% in AlScN, 37% against 58% in ZnMgO, and 19% against 30% in AlCrN."], "members": [{"member": "B", "r²SCAN+rVV10": 420.4, "r²SCAN": 455.1, "PBEsol": 322.6, "LDA": 320.0, "HSE06": 410.6}, {"member": "In", "r²SCAN+rVV10": 441.1, "r²SCAN": 481.7, "PBEsol": 337.8, "LDA": 333.6, "HSE06": 435.7}, {"member": "Ga", "r²SCAN+rVV10": 440.5, "r²SCAN": 481.1, "PBEsol": 334.2, "LDA": 329.8, "HSE06": 432.3}], "agreement": {"margin": 2.0, "all methods": {"on_each_member's_sign": {"agree": 3, "disagree": 0}, "on_each_pair's_order": {"agree": 2, "disagree": 0, "too_close_to_tell": 1}}, "r²SCAN against r²SCAN+rVV10": {"on_each_member's_sign": {"agree": 3, "disagree": 0}, "on_each_pair's_order": {"agree": 2, "disagree": 0, "too_close_to_tell": 1}, "mean_difference": 38.6, "mean_absolute_difference_as_percent_of_the_mean_size": 8.9, "mean_absolute_difference_in_changes_between_members_as_percent_of_their_mean_size": 28.5}, "PBEsol against r²SCAN+rVV10": {"on_each_member's_sign": {"agree": 3, "disagree": 0}, "on_each_pair's_order": {"agree": 2, "disagree": 0, "too_close_to_tell": 1}, "mean_difference": -102.0, "mean_absolute_difference_as_percent_of_the_mean_size": 23.6, "mean_absolute_difference_in_changes_between_members_as_percent_of_their_mean_size": 41.1}, "LDA against r²SCAN+rVV10": {"on_each_member's_sign": {"agree": 3, "disagree": 0}, "on_each_pair's_order": {"agree": 2, "disagree": 0, "too_close_to_tell": 1}, "mean_difference": -106.0, "mean_absolute_difference_as_percent_of_the_mean_size": 24.5, "mean_absolute_difference_in_changes_between_members_as_percent_of_their_mean_size": 49.8}, "HSE06 against r²SCAN+rVV10": {"on_each_member's_sign": {"agree": 3, "disagree": 0}, "on_each_pair's_order": {"agree": 2, "disagree": 0, "too_close_to_tell": 1}, "mean_difference": -7.8, "mean_absolute_difference_as_percent_of_the_mean_size": 1.8, "mean_absolute_difference_in_changes_between_members_as_percent_of_their_mean_size": 21.3}}}, {"quantity": "the wurtzite phase's gap, in eV", "methods_and_checks": ["DFT, from structures that the learned potential PET-MAD proposed. Each semilocal functional has its own relaxations, and any other method is a single point on those of r²SCAN+rVV10. The gap counts a defect's level. The nearest checks against measurements follow. The HSE06 gap, against AlScN, AlBN, AlYN and ZnMgO films: 12% off on 13 values (mark 10%); the changes are 39% off; 7 of 8 go the right way. This missed our marks."], "members": [{"member": "B", "r²SCAN+rVV10": 3.89, "r²SCAN": 3.91, "PBEsol": 3.21, "LDA": 3.37, "HSE06": 4.75}, {"member": "In", "r²SCAN+rVV10": 3.53, "r²SCAN": 3.54, "PBEsol": 2.9, "LDA": 3.08, "HSE06": 4.37}, {"member": "Ga", "r²SCAN+rVV10": 3.79, "r²SCAN": 3.81, "PBEsol": 3.13, "LDA": 3.31, "HSE06": 4.64}], "agreement": {"margin": 0.03, "all methods": {"on_each_member's_sign": {"agree": 3, "disagree": 0}, "on_each_pair's_order": {"agree": 3, "disagree": 0}}, "r²SCAN against r²SCAN+rVV10": {"on_each_member's_sign": {"agree": 3, "disagree": 0}, "on_each_pair's_order": {"agree": 3, "disagree": 0}, "mean_difference": 0.0167, "mean_absolute_difference_as_percent_of_the_mean_size": 0.4, "mean_absolute_difference_in_changes_between_members_as_percent_of_their_mean_size": 2.8}, "PBEsol against r²SCAN+rVV10": {"on_each_member's_sign": {"agree": 3, "disagree": 0}, "on_each_pair's_order": {"agree": 3, "disagree": 0}, "mean_difference": -0.657, "mean_absolute_difference_as_percent_of_the_mean_size": 17.6, "mean_absolute_difference_in_changes_between_members_as_percent_of_their_mean_size": 13.9}, "LDA against r²SCAN+rVV10": {"on_each_member's_sign": {"agree": 3, "disagree": 0}, "on_each_pair's_order": {"agree": 3, "disagree": 0}, "mean_difference": -0.483, "mean_absolute_difference_as_percent_of_the_mean_size": 12.9, "mean_absolute_difference_in_changes_between_members_as_percent_of_their_mean_size": 19.4}, "HSE06 against r²SCAN+rVV10": {"on_each_member's_sign": {"agree": 3, "disagree": 0}, "on_each_pair's_order": {"agree": 3, "disagree": 0}, "mean_difference": 0.85, "mean_absolute_difference_as_percent_of_the_mean_size": 22.7, "mean_absolute_difference_in_changes_between_members_as_percent_of_their_mean_size": 5.6}}}, {"quantity": "the barrier to uniform reversal by the layered hexagonal structure, in meV per formula unit", "methods_and_checks": ["DFT, from structures that the learned potential PET-MAD proposed. Each semilocal functional has its own relaxations, and any other method is a single point on those of r²SCAN+rVV10. A barrier is its top over the starting state, so it leaves out the larger climb from any lower structure on the way. Barriers have no measured values. The nearest checks against measurements follow, for r²SCAN+rVV10. The steepest slope of a uniform reversal's energy against its polarisation, in stress-free cells, against alloy films' coercive fields: 4.0 times as large on 9 values (mark 50%). This missed our marks. In clamped AlScN it's 6 times. Films switch by nuclei and moving walls. That slope's relative changes, against those of coercive fields: the changes are 39% off; 12 of 14 go the right way. This met our marks."], "members": [{"member": "B", "r²SCAN+rVV10": 300.7, "r²SCAN": 306.6, "PBEsol": 262.8, "LDA": 267.1, "HSE06": 296.7}, {"member": "In", "r²SCAN+rVV10": 274.7, "r²SCAN": 283.4, "PBEsol": 233.2, "LDA": 235.5, "HSE06": 270.5}, {"member": "Ga", "r²SCAN+rVV10": 276.6, "r²SCAN": 285.3, "PBEsol": 233.6, "LDA": 236.0, "HSE06": 271.4}], "agreement": {"margin": 2.0, "all methods": {"on_each_member's_sign": {"agree": 3, "disagree": 0}, "on_each_pair's_order": {"agree": 2, "disagree": 0, "too_close_to_tell": 1}}, "r²SCAN against r²SCAN+rVV10": {"on_each_member's_sign": {"agree": 3, "disagree": 0}, "on_each_pair's_order": {"agree": 2, "disagree": 0, "too_close_to_tell": 1}, "mean_difference": 7.77, "mean_absolute_difference_as_percent_of_the_mean_size": 2.7, "mean_absolute_difference_in_changes_between_members_as_percent_of_their_mean_size": 10.8}, "PBEsol against r²SCAN+rVV10": {"on_each_member's_sign": {"agree": 3, "disagree": 0}, "on_each_pair's_order": {"agree": 2, "disagree": 0, "too_close_to_tell": 1}, "mean_difference": -40.8, "mean_absolute_difference_as_percent_of_the_mean_size": 14.4, "mean_absolute_difference_in_changes_between_members_as_percent_of_their_mean_size": 19.6}, "LDA against r²SCAN+rVV10": {"on_each_member's_sign": {"agree": 3, "disagree": 0}, "on_each_pair's_order": {"agree": 2, "disagree": 0, "too_close_to_tell": 1}, "mean_difference": -37.8, "mean_absolute_difference_as_percent_of_the_mean_size": 13.3, "mean_absolute_difference_in_changes_between_members_as_percent_of_their_mean_size": 26.9}, "HSE06 against r²SCAN+rVV10": {"on_each_member's_sign": {"agree": 3, "disagree": 0}, "on_each_pair's_order": {"agree": 2, "disagree": 0, "too_close_to_tell": 1}, "mean_difference": -4.47, "mean_absolute_difference_as_percent_of_the_mean_size": 1.6, "mean_absolute_difference_in_changes_between_members_as_percent_of_their_mean_size": 4.6}}}, {"quantity": "the barrier on the lowest free path found, in meV per formula unit", "methods_and_checks": ["DFT, from structures that the learned potential PET-MAD proposed. Each semilocal functional has its own relaxations, and any other method is a single point on those of r²SCAN+rVV10. A barrier is its top over the starting state, so it leaves out the larger climb from any lower structure on the way. On a free path the rows of atoms needn't reverse in step, so its barrier depends on the cell's size. The main method is r²SCAN+rVV10. The other methods have only the saddle that is highest in the main one. Barriers have no measured values. The nearest checks against measurements follow, for r²SCAN+rVV10. The steepest slope of a uniform reversal's energy against its polarisation, in stress-free cells, against alloy films' coercive fields: 4.0 times as large on 9 values (mark 50%). This missed our marks. In clamped AlScN it's 6 times. Films switch by nuclei and moving walls. That slope's relative changes, against those of coercive fields: the changes are 39% off; 12 of 14 go the right way. This met our marks."], "members": [{"member": "B", "r²SCAN+rVV10": 72.8, "r²SCAN": 68.5, "PBEsol": 72.6, "LDA": 76.5, "HSE06": 69.2}, {"member": "In", "r²SCAN+rVV10": 80.1, "r²SCAN": 75.9, "PBEsol": 79.6, "LDA": 83.4, "HSE06": 76.9}, {"member": "Ga", "r²SCAN+rVV10": 82.4, "r²SCAN": 78.1, "PBEsol": 80.7, "LDA": 84.2, "HSE06": 78.2}], "agreement": {"margin": 2.0, "all methods": {"on_each_member's_sign": {"agree": 3, "disagree": 0}, "on_each_pair's_order": {"agree": 2, "disagree": 0, "too_close_to_tell": 1}}, "r²SCAN against r²SCAN+rVV10": {"on_each_member's_sign": {"agree": 3, "disagree": 0}, "on_each_pair's_order": {"agree": 3, "disagree": 0}, "mean_difference": -4.27, "mean_absolute_difference_as_percent_of_the_mean_size": 5.4, "mean_absolute_difference_in_changes_between_members_as_percent_of_their_mean_size": 1.0}, "PBEsol against r²SCAN+rVV10": {"on_each_member's_sign": {"agree": 3, "disagree": 0}, "on_each_pair's_order": {"agree": 2, "disagree": 0, "too_close_to_tell": 1}, "mean_difference": -0.8, "mean_absolute_difference_as_percent_of_the_mean_size": 1.0, "mean_absolute_difference_in_changes_between_members_as_percent_of_their_mean_size": 15.6}, "LDA against r²SCAN+rVV10": {"on_each_member's_sign": {"agree": 3, "disagree": 0}, "on_each_pair's_order": {"agree": 2, "disagree": 0, "too_close_to_tell": 1}, "mean_difference": 2.93, "mean_absolute_difference_as_percent_of_the_mean_size": 3.7, "mean_absolute_difference_in_changes_between_members_as_percent_of_their_mean_size": 19.8}, "HSE06 against r²SCAN+rVV10": {"on_each_member's_sign": {"agree": 3, "disagree": 0}, "on_each_pair's_order": {"agree": 2, "disagree": 0, "too_close_to_tell": 1}, "mean_difference": -3.67, "mean_absolute_difference_as_percent_of_the_mean_size": 4.7, "mean_absolute_difference_in_changes_between_members_as_percent_of_their_mean_size": 10.4}}}, {"quantity": "the polarisation that reverses by the layered hexagonal structure, in μC/cm²", "methods_and_checks": ["DFT, from structures that the learned potential PET-MAD proposed. Each semilocal functional has its own relaxations, and any other method is a single point on those of r²SCAN+rVV10. The nearest checks against measurements follow, for r²SCAN+rVV10. The polarisation, against the remanent one of AlScN, AlBN, AlYN, AlGdN, GaScN and ZnMgO films: 7% off on 15 values (mark 10%); the changes are 37% off; 6 of 6 go the right way. This met our marks."], "members": [{"member": "B", "r²SCAN+rVV10": 134.0, "r²SCAN": 133.8, "PBEsol": 133.0, "LDA": 135.1}, {"member": "In", "r²SCAN+rVV10": 129.8, "r²SCAN": 129.5, "PBEsol": 128.8, "LDA": 131.0}, {"member": "Ga", "r²SCAN+rVV10": 131.4, "r²SCAN": 131.1, "PBEsol": 130.3, "LDA": 132.5}], "agreement": {"margin": 0.3, "all methods": {"on_each_member's_sign": {"agree": 3, "disagree": 0}, "on_each_pair's_order": {"agree": 3, "disagree": 0}}, "r²SCAN against r²SCAN+rVV10": {"on_each_member's_sign": {"agree": 3, "disagree": 0}, "on_each_pair's_order": {"agree": 3, "disagree": 0}, "mean_difference": -0.267, "mean_absolute_difference_as_percent_of_the_mean_size": 0.2, "mean_absolute_difference_in_changes_between_members_as_percent_of_their_mean_size": 2.4}, "PBEsol against r²SCAN+rVV10": {"on_each_member's_sign": {"agree": 3, "disagree": 0}, "on_each_pair's_order": {"agree": 3, "disagree": 0}, "mean_difference": -1.03, "mean_absolute_difference_as_percent_of_the_mean_size": 0.8, "mean_absolute_difference_in_changes_between_members_as_percent_of_their_mean_size": 2.4}, "LDA against r²SCAN+rVV10": {"on_each_member's_sign": {"agree": 3, "disagree": 0}, "on_each_pair's_order": {"agree": 3, "disagree": 0}, "mean_difference": 1.13, "mean_absolute_difference_as_percent_of_the_mean_size": 0.9, "mean_absolute_difference_in_changes_between_members_as_percent_of_their_mean_size": 2.4}}}]}